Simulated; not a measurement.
{"formula": "C9H16BNS", "space_group": "Cc", "property": "Bader charges", "method": {"name": "r²SCAN+rVV10, with Bader's analysis of the density", "program": "our DFT code", "known_error": "In our tests on over 100 crystals, our DFT code's and VASP's mean charges of an element differed by 0.01 e in the median, and by about 0.3 e at most, in perchlorates, where our DFT code's match a calculation with all the electrons."}, "notes": ["Sites are numbered by element in the order of the structure's list, and are given only where an element's atoms differ by 0.05 e or more.", "A Bader charge is not an oxidation state: in a salt it's usually smaller, and in an alloy it also counts how the atoms share the space.", "Our own script averages the atoms' charges, and gives any maximum of the density on a bond between two like atoms of a non-metal or metalloid to those atoms.", "The remaining notes are on the crystal's structure and ground state.", "In a crystal of molecules, the gap in r²SCAN+rVV10 was typically 35 to 45% narrower than by G₀W₀ in our tests."], "structure": {"cell": {"a": 5.863, "b": 26.057, "c": 7.153, "beta": 112.7}, "sites": [["C", "4a", 0, 0.0164, 0], ["C", "4a", 0.0288, 0.0976, 0.846], ["C", "4a", 0.0537, 0.3303, 0.6455], ["C", "4a", 0.141, 0.0556, 0.9672], ["C", "4a", 0.1302, 0.4388, 0.2903], ["C", "4a", 0.2433, 0.4806, 0.4104], ["C", "4a", 0.2709, 0.399, 0.2567], ["C", "4a", 0.4149, 0.3813, 0.8284], ["C", "4a", 0.4599, 0.2937, 0.7352], ["H", "4a", 0.021, 0.1957, 0.6334], ["H", "4a", 0.0616, 0.3438, 0.5037], ["H", "4a", 0.0874, 0.016, 0.5954], ["H", "4a", 0.1038, 0.12, 0.4406], ["H", "4a", 0.1399, 0.1281, 0.8213], ["H", "4a", 0.1488, 0.2063, 0.3476], ["H", "4a", 0.1306, 0.4893, 0.9353], ["H", "4a", 0.2051, 0.2658, 0.9759], ["H", "4a", 0.3414, 0.0537, 0.0369], ["H", "4a", 0.3032, 0.4068, 0.8791], ["H", "4a", 0.383, 0.2552, 0.7201], ["H", "4a", 0.414, 0.3946, 0.6837], ["H", "4a", 0.4562, 0.3069, 0.589], ["H", "4a", 0.4419, 0.144, 0.1952], ["H", "4a", 0.4302, 0.0636, 0.7209], ["H", "4a", 0.4766, 0.2082, 0.1254], ["B", "4a", 0.3083, 0.3069, 0.016], ["N", "4a", 0.3079, 0.3289, 0.8041], ["S", "4a", 0.1051, 0.3462, 0.1145]], "relaxed_in": "r²SCAN+rVV10", "starting_structure": "a measured one from the Crystallography Open Database"}, "values": {"mean_charges_e": {"C": 0.04, "H": -0.03, "B": 1.91, "N": -1.25, "S": -0.52}, "charges_of_unlike_sites_e": {"C1": -0.04, "C2": -0.04, "C3": 0.25, "C4": -0.06, "C5": -0.04, "C6": -0.05, "C7": -0.19, "C8": 0.26, "C9": 0.26, "H1": -0.63, "H2": 0.05, "H3": 0.05, "H4": 0.06, "H5": 0.06, "H6": 0.06, "H7": 0.05, "H8": -0.63, "H9": 0.05, "H10": 0.05, "H11": 0.07, "H12": 0.06, "H13": 0.05, "H14": 0.05, "H15": 0.04, "H16": 0.08}, "mean_basin_volumes_Å3": {"C": 10.6, "H": 7.1, "B": 2.9, "N": 8.2, "S": 28.2}}, "ground_state": {"method": "r²SCAN+rVV10", "program": "our DFT code", "energy_above_hull_meV_per_atom": 165, "magnetic_order": "none"}, "run_times": {"this_property": ["Our DFT code, r²SCAN+rVV10 single point with Bader charges (56 atoms, 100 k-points): 41 s on 16 vCPUs (AMD EPYC)."]}}